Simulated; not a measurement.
{"formula": "LiTl2AgS4", "space_group": "I-4", "property": "refractive index and optical absorption", "method": {"name": "r²SCAN+rVV10 by independent particles, moved to HSE06's gap, without excitons, local fields, phonons or spin–orbit coupling", "program": "dft", "known_error": "In our tests on 54 crystals with direct gaps over 1.2 eV, it missed the refractive index measured below the gap by 3% on average, while Abbe numbers were about a quarter too high, and absorption near the edge was often only half the measured."}, "notes": ["The onsets share the error of HSE06's gap. In our tests on 80 compounds of Cu or Ag, HSE06 missed the measured gap by 0.35 eV on average, and was usually too narrow.", "The remaining notes are on the crystal's structure and ground state.", "r²SCAN+rVV10 puts Cu's and Ag's filled d levels too high, so such a compound's gap is typically 0.6 to 1.1 eV too narrow, and can close."], "caution": "Some of these results are doubtful; see the notes after them.", "values": {"refractive_index_at_long_wavelengths": 2.7, "electronic_permittivity": 7.28, "refractive_index_at_589_nm": 2.98, "refractive_index_at_589_nm_by_polarisation": {"across c": 2.99, "along c": 2.96}, "birefringence_at_long_wavelengths": 0.028, "birefringence_at_589_nm": 0.035, "abbe_number": null, "onset_of_direct_absorption_at_1_per_μm_eV": 1.3, "onset_above_band_gap_eV": 0.02, "onset_of_direct_absorption_at_10_per_μm_eV": 2.16, "direct_absorption_at_589_nm_per_μm": 9.5, "efficiency_of_an_ideal_solar_cell_0.5_μm_thick_by_direct_absorption_percent": 32.2}, "structure": {"cell": {"a": 5.807, "c": 11.531}, "sites": [["Li", "2a", 0, 0, 0], ["Tl", "2b", 0, 0, 0.5], ["Tl", "2c", 0, 0.5, 0.25], ["Ag", "2d", 0, 0.5, 0.75], ["S", "8g", 0.239, 0.2417, 0.8788]], "relaxed_in": "r²SCAN+rVV10", "starting_structure": "a calculated one from the Open Quantum Materials Database"}, "ground_state": {"method": "r²SCAN+rVV10", "program": "dft", "energy_above_hull_meV_per_atom": 12, "magnetic_order": "none"}, "notes_on_the_results": {"notes": ["Every transition is moved up by 0.63 eV, which makes the least direct gap 1.28 eV, as in HSE06. That is also its band gap.", "The transition across r²SCAN+rVV10's least direct gap, at Γ, is allowed: its Kane energy 2|p|²/m is 3.07 eV, as a mean over polarisations (4.6 across c and 0.00 along c). That is summed over the 2 transitions within about 0.03 eV of the lowest. Another strong transition lies only 0.05 eV higher, and isn't counted.", "The polarisations' onsets lie close together: their spread, from where one reaches 1 per μm to where all do, is 0.05 eV.", "Up to 8 eV, the mean ε₂, smoothed by 0.1 eV, has peaks of 6.6 at 2.8 eV, 5.1 at 3.6 eV, 5.3 at 5.6 eV and 7.3 at 7.1 eV.", "Light of 589 nm lies above the direct gap, so the index there is the real part of a complex one, which we haven't tested and which can change fast with the wavelength. The mean index rises by 0.3405 from 656 to 486 nm, for an Abbe number of 5.8, which doesn't count, since the crystal absorbs at or near those wavelengths.", "Sunlight (AM1.5G) offers 36.4 mA/cm² above the band gap of 1.28 eV, of which a film 500 nm thick on a mirror, with no reflection at its front, absorbs 35.6. With only the radiative loss of a perfect absorber with that gap, a film's efficiency would be 32.2%."]}, "run_times": {"this_property": ["HSE06 single point with band energies (8 atoms, 75 k-points, bands at 3 k-points): 14 s on 16 vCPUs (Intel Xeon).", "r²SCAN+rVV10 single point with independent-particle optics (8 atoms, 200 k-points, 100-point k-mesh for the optics, 73 bands, k·p interpolation between the k-points): 38 s on 4 vCPUs (Intel Xeon).", "r²SCAN+rVV10 single point with independent-particle optics (8 atoms, 200 k-points, 1 k-point for the optics, 13 empty bands): 33 s on 4 vCPUs (Intel Xeon).", "Together these used 8.5 vCPU-minutes."]}}